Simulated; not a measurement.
{"series": "The ions of TiClBrₙ, in the gas", "what_changes": "the number of Br ligands, n", "about": "These values are gathered from the members' own records, and the series may have further members that aren't given here. A pair of members is compared in the methods that have both. The methods disagree on it if two put it in opposite orders, each by more than any stated margin, and it's otherwise too close to tell if one is within that margin. Signs are counted likewise. A percentage is null where the mean size is within the margin. Agreement between methods doesn't show that they're right.", "quantities": [{"quantity": "the vertical ionisation energy, in eV", "methods_and_checks": ["Single points in PySCF, in a triple-zeta basis with diffuse functions (quadruple zeta for CCSD(T)), on ωB97X-D3(BJ) structures, with a shared spin–orbit shift and, unless the value is vertical, zero-point energy. A member may never have been made. The check that follows covers only the members that are marked as within it. On 24 measured vertical ionisation energies of transition metals' compounds (d⁰ and d¹⁰ halides and oxides, metallocenes and two carbonyls), ωB97M-V is off by a mean of 0.22 eV (2.3%), which passes the limit of 5% that was set beforehand, as do its trends."], "members": [{"member": "TiCl", "note": "It's within the check.", "ωB97M-V": 6.96, "PBE0-D3(BJ)": 7.12, "r²SCAN-D4": 7.24, "B2GP-PLYP-D3(BJ)": 7.0, "CCSD(T)": 7.05}, {"member": "TiClBr", "note": "It's within the check.", "ωB97M-V": 8.44, "PBE0-D3(BJ)": 8.34, "r²SCAN-D4": 8.21, "B2GP-PLYP-D3(BJ)": 8.35, "CCSD(T)": 8.4}, {"member": "TiClBr2", "note": "It's within the check. ωB97M-V is 0.46 eV from CCSD(T) for this value, so the main value is unsure. CCSD(T) is unsure, since its triples move it by 0.89 eV for this value.", "ωB97M-V": 9.27, "PBE0-D3(BJ)": 9.0, "r²SCAN-D4": 8.64, "B2GP-PLYP-D3(BJ)": 8.61, "CCSD(T)": 8.81}, {"member": "TiClBr3", "note": "It's within the check.", "ωB97M-V": 10.73, "PBE0-D3(BJ)": 10.41, "r²SCAN-D4": 10.27, "B2GP-PLYP-D3(BJ)": 10.58, "CCSD(T)": 10.69}], "agreement": {"margin": 0.05, "all methods": {"on_each_member's_sign": {"agree": 4, "disagree": 0}, "on_each_pair's_order": {"agree": 6, "disagree": 0}}, "PBE0-D3(BJ) against ωB97M-V": {"on_each_member's_sign": {"agree": 4, "disagree": 0}, "on_each_pair's_order": {"agree": 6, "disagree": 0}, "mean_difference": -0.132, "mean_absolute_difference_as_percent_of_the_mean_size": 2.4, "mean_absolute_difference_in_changes_between_members_as_percent_of_their_mean_size": 13.3}, "r²SCAN-D4 against ωB97M-V": {"on_each_member's_sign": {"agree": 4, "disagree": 0}, "on_each_pair's_order": {"agree": 6, "disagree": 0}, "mean_difference": -0.26, "mean_absolute_difference_as_percent_of_the_mean_size": 4.5, "mean_absolute_difference_in_changes_between_members_as_percent_of_their_mean_size": 24.4}, "B2GP-PLYP-D3(BJ) against ωB97M-V": {"on_each_member's_sign": {"agree": 4, "disagree": 0}, "on_each_pair's_order": {"agree": 6, "disagree": 0}, "mean_difference": -0.215, "mean_absolute_difference_as_percent_of_the_mean_size": 2.7, "mean_absolute_difference_in_changes_between_members_as_percent_of_their_mean_size": 17.8}, "CCSD(T) against ωB97M-V": {"on_each_member's_sign": {"agree": 4, "disagree": 0}, "on_each_pair's_order": {"agree": 6, "disagree": 0}, "mean_difference": -0.112, "mean_absolute_difference_as_percent_of_the_mean_size": 1.8, "mean_absolute_difference_in_changes_between_members_as_percent_of_their_mean_size": 13.6}}}, {"quantity": "the adiabatic ionisation energy, in eV", "methods_and_checks": ["Single points in PySCF, in a triple-zeta basis with diffuse functions (quadruple zeta for CCSD(T)), on ωB97X-D3(BJ) structures, with a shared spin–orbit shift and, unless the value is vertical, zero-point energy. A member may never have been made. Each ion has the lowest form that any start reached. Other isomers weren't searched for, and may lie lower. The check that follows covers only the members that are marked as within it. On 23 measured adiabatic ionisation energies of transition metals' compounds (small oxides, carbonyls, Cp compounds and three monofluorides), ωB97M-V is off by a mean of 0.22 eV (2.9%), which passes the limit of 5% that was set beforehand, as do its trends."], "members": [{"member": "TiCl", "ωB97M-V": 6.91, "PBE0-D3(BJ)": 7.06, "r²SCAN-D4": 7.18, "B2GP-PLYP-D3(BJ)": 6.96, "CCSD(T)": 7.0}, {"member": "TiClBr", "ωB97M-V": 8.12, "PBE0-D3(BJ)": 8.01, "r²SCAN-D4": 7.86, "B2GP-PLYP-D3(BJ)": 8.03, "CCSD(T)": 8.04}, {"member": "TiClBr2", "note": "ωB97M-V is 0.41 eV from CCSD(T) for this value, so the main value is unsure. CCSD(T) is unsure, since its triples move it by 0.80 eV for this value.", "ωB97M-V": 9.02, "PBE0-D3(BJ)": 8.78, "r²SCAN-D4": 8.47, "B2GP-PLYP-D3(BJ)": 8.45, "CCSD(T)": 8.61}, {"member": "TiClBr3", "ωB97M-V": 10.38, "PBE0-D3(BJ)": 10.24, "r²SCAN-D4": 10.25, "B2GP-PLYP-D3(BJ)": 10.36, "CCSD(T)": 10.45}], "agreement": {"margin": 0.05, "all methods": {"on_each_member's_sign": {"agree": 4, "disagree": 0}, "on_each_pair's_order": {"agree": 6, "disagree": 0}}, "PBE0-D3(BJ) against ωB97M-V": {"on_each_member's_sign": {"agree": 4, "disagree": 0}, "on_each_pair's_order": {"agree": 6, "disagree": 0}, "mean_difference": -0.085, "mean_absolute_difference_as_percent_of_the_mean_size": 1.9, "mean_absolute_difference_in_changes_between_members_as_percent_of_their_mean_size": 10.6}, "r²SCAN-D4 against ωB97M-V": {"on_each_member's_sign": {"agree": 4, "disagree": 0}, "on_each_pair's_order": {"agree": 6, "disagree": 0}, "mean_difference": -0.167, "mean_absolute_difference_as_percent_of_the_mean_size": 3.5, "mean_absolute_difference_in_changes_between_members_as_percent_of_their_mean_size": 22.9}, "B2GP-PLYP-D3(BJ) against ωB97M-V": {"on_each_member's_sign": {"agree": 4, "disagree": 0}, "on_each_pair's_order": {"agree": 6, "disagree": 0}, "mean_difference": -0.158, "mean_absolute_difference_as_percent_of_the_mean_size": 2.1, "mean_absolute_difference_in_changes_between_members_as_percent_of_their_mean_size": 17.1}, "CCSD(T) against ωB97M-V": {"on_each_member's_sign": {"agree": 4, "disagree": 0}, "on_each_pair's_order": {"agree": 6, "disagree": 0}, "mean_difference": -0.0825, "mean_absolute_difference_as_percent_of_the_mean_size": 1.9, "mean_absolute_difference_in_changes_between_members_as_percent_of_their_mean_size": 14.6}}}, {"quantity": "the adiabatic electron affinity, in eV", "methods_and_checks": ["Single points in PySCF, in a triple-zeta basis with diffuse functions (quadruple zeta for CCSD(T)), on ωB97X-D3(BJ) structures, with a shared spin–orbit shift and, unless the value is vertical, zero-point energy. A member may never have been made. Each ion has the lowest form that any start reached. Other isomers weren't searched for, and may lie lower. The check that follows covers only the members that are marked as within it. On 36 measured adiabatic electron affinities of transition metals' compounds (mostly oxides and carbonyls, with only two halides), ωB97M-V is off by a mean of 0.20 eV (9.8%), which passes the limit of 12% that was set beforehand, as do its trends."], "members": [{"member": "TiCl", "ωB97M-V": 1.16, "PBE0-D3(BJ)": 0.98, "r²SCAN-D4": 0.88, "B2GP-PLYP-D3(BJ)": 1.13, "CCSD(T)": 1.29}, {"member": "TiClBr", "note": "The methods disagree on the spin of TiClBr⁻: in CCSD(T) the doublet, at the neutral's structure, is 0.15 eV below the relaxed quartet that is given, in electronic energy. The methods disagree on the spin of TiClBr⁻: the doublet is lower in ωB97M-V, by up to 0.13 eV. The relaxed TiClBr⁻ is taken as the quartet in every method. In ωB97M-V the relaxed TiClBr⁻ is 0.10 eV higher than at the neutral's structure, so it isn't that method's lowest form. Its own record has more doubts.", "ωB97M-V": 1.32, "PBE0-D3(BJ)": 1.42, "r²SCAN-D4": 1.45, "B2GP-PLYP-D3(BJ)": 1.27}, {"member": "TiClBr2", "ωB97M-V": 2.37, "PBE0-D3(BJ)": 2.2, "r²SCAN-D4": 1.99, "B2GP-PLYP-D3(BJ)": 2.14, "CCSD(T)": 2.13}, {"member": "TiClBr3", "note": "ωB97M-V is 0.46 eV from CCSD(T) for this value, so the main value is unsure. CCSD(T) is unsure, since its triples move it by 0.75 eV for this value.", "ωB97M-V": 3.25, "PBE0-D3(BJ)": 2.94, "r²SCAN-D4": 2.55, "B2GP-PLYP-D3(BJ)": 2.63, "CCSD(T)": 2.79}]}, {"quantity": "the peak of the total cross section for ionisation by electrons, in Å²", "methods_and_checks": ["The binary-encounter-Bethe (BEB) model, on PySCF's Hartree–Fock orbitals with its threshold moved to DFT's ionisation energy, or on G₀W₀'s levels from ωB97X-D3(BJ). Both have core potentials beyond Ne. On 1 measured peak cross section of a transition metal's compound, BEB on Hartree–Fock's levels is off by 0.30 Å² (2.0%), but that is too few to judge."], "members": [{"member": "TiCl", "BEB on Hartree–Fock's levels": 7.6, "BEB on G₀W₀'s levels": 8.77}, {"member": "TiClBr", "BEB on Hartree–Fock's levels": 10.7, "BEB on G₀W₀'s levels": 11.8}, {"member": "TiClBr2", "BEB on Hartree–Fock's levels": 13.7, "BEB on G₀W₀'s levels": 15.2}, {"member": "TiClBr3", "BEB on Hartree–Fock's levels": 16.8, "BEB on G₀W₀'s levels": 19.1}], "agreement": {"BEB on G₀W₀'s levels against BEB on Hartree–Fock's levels": {"on_each_member's_sign": {"agree": 4, "disagree": 0}, "on_each_pair's_order": {"agree": 6, "disagree": 0}, "mean_difference": 1.52, "mean_absolute_difference_as_percent_of_the_mean_size": 12.4, "mean_absolute_difference_in_changes_between_members_as_percent_of_their_mean_size": 12.8}}}, {"quantity": "the mean static electronic polarisability, in Å³", "methods_and_checks": ["ωB97M-V without its VV10 term, in PySCF, with all electrons in x2c-TZVPPall and diffuse functions. The polarisability is the electronic part alone, from the dipole in small static fields. The check that follows covers only the members that are marked as within it. On 16 measured polarisabilities (of hydrides, halides, three metallocenes and OsO4), ωB97M-V is off by a mean of 0.31 Å³ (3.6%), which passes the limit of 6% that was set beforehand, as do its trends."], "members": [{"member": "TiCl", "ωB97M-V": 15.5}, {"member": "TiClBr", "ωB97M-V": 10.8}, {"member": "TiClBr2", "ωB97M-V": 13.8}, {"member": "TiClBr3", "ωB97M-V": 17.4}]}]}